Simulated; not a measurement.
{"subject": "a clean grain boundary", "material": "SnO2 (rutile)", "boundary": "(111)[1-10] symmetric tilt boundary", "method": "Plane-wave PAW DFT in our DFT code, at 0 K, without vibrations or spin–orbit coupling. The cell is a periodic bicrystal of 84 atoms, with two equivalent boundaries about 16 Å apart. r²SCAN relaxed its atoms (to 0.01 eV/Å, from a shaken start in place of the program's test for saddles) and its third vector, with the other two held at r²SCAN's bulk lattice. The boundary's energy is the bicrystal's excess over the perfect crystal, on the same k-points in the plane. The work of separation is the energy to part one boundary into two faces in the same repeat, so it has no plastic work and no larger reconstruction. The faces are as the cut leaves them, and may keep part of the boundary. They may also be rough, or rebuild within that repeat as they relax. r²SCAN relaxed the faces on a coarser mesh, and their energy is on the bicrystal's. The values in HSE06 and PBEsol are single points on r²SCAN's structures, scaled evenly to each method's own bulk volume. The bicrystal's mesh has 15 k-points (8 in HSE06), a Gaussian smearing of 0.01 eV is extrapolated to none, and the smooth cutoff's middle is 540 eV in r²SCAN, 510 eV in HSE06 and 510 eV in PBEsol. The search for lower electronic states was on for these energies.", "search": "Potentials only proposed the structures. 1,904 trials, many with annealing, varied the grains' slide and the boundary's number of atoms, in repeats of up to 2 coincidence cells, at the crystal's own composition. Most ran on the learned potential NEP89, and the learned potential PET-MAD ranked the best. The first two searches, which were independent, ended on the same energy. r²SCAN relaxed 2 candidates, and this is the lowest that ended soundly, or the simplest within 0.003 J/m² plus 0.7% of it. The cut is the weakest that the potential found in 500 trials, in the boundary's own repeat and a larger one. It tried flat and wavy cuts, and others from annealing which side each atom goes to, on a fitted count of broken bonds.", "lab_check": "Too few measurements could be compared to pass or fail our energies of oxides' boundaries. The mean error of r²SCAN was 0.83 J/m² for 2 loosely measured polycrystals, MgO and Al₂O₃ (45% of their size). Two or three ordered boundaries stood for each.", "our_tests": "These are of samples from all our crystals. Of 62 boundaries searched again, about three times as long and from other seeds, 4 fell by 3 to 5% in energy and no other by over 1%. In 30, grains 1.7 times as thick changed the energy by 1.3% on average (at most 6.5%), and the excess volume by 0.03 Å (10% of its mean). Relaxing 13 again, with no symmetry and the program's own tolerances and test for saddles, left 12 within 0.5%, while one grain of the other transformed. On six, VASP's r²SCAN was within 3% of our DFT code's in the work of separation, and in the energy within 4%, or 0.003 J/m² for a twin of 0.02.", "doubts": ["Its work of separation is an upper bound, as a larger repeat or a further search may find a weaker cut."], "geometry": {"relation": "The upper grain is the lower one turned by 180° about the boundary's normal.", "disorientation_deg": 87, "lower_grain's_directions": {"x": "[1-10]", "y": "[11-2]"}, "r²SCAN_lattice_constants_A": [4.76, 4.76, 3.201], "in_series": ["symmetric tilt about [1-10], at 87° (the tilt angle, which is 0° on (001))", "twins by 180° about the boundary's normal"]}, "boundary_energy_J_m2": {"r²SCAN": 1.023, "HSE06": 1.038, "PBEsol": 0.902}, "work_of_separation_J_m2": {"r²SCAN": 3.07, "HSE06": 2.76, "PBEsol": 2.68}, "agreement": "The methods agree on the sign of the boundary's energy, and span 13% of r²SCAN's value. The methods agree on the sign of the work of separation, and span 13% of r²SCAN's value.", "r²SCAN_plain_faces": {"about": "r²SCAN relaxed the perfect crystal's slab, 14 Å thick or more and in its smallest repeat, at the flat cut on this plane that the potential found weakest. Where the grains' planes differ, it's the mean of their two slabs. Those faces may be polar, and then lie far above the reconstructed ones that a real crystal would have. The work to those faces is the work of that cleaving less the boundary's energy.", "work_of_cleaving_the_perfect_crystal_J_m2": 4.26, "work_of_separation_to_those_faces_J_m2": 3.23}, "r²SCAN_form": {"about": "A bond joins unlike atoms within 2.58 Å, so any between like atoms go uncounted. An atom is disturbed if its nearest shells, of twelve or more atoms, lie, as a root mean square, over a tenth of the shortest bond from their places in either grain. A hole's radius is the distance from its middle to the nearest nucleus. Counts are for one boundary.", "excess_volume_A3_per_A2": -0.01, "repeat_in_coincidence_cells": 1, "repeat's_area_A2": 31.3, "the_boundary's_plane_is": "no mirror or glide plane", "disturbed_atoms_per_nm2": 41.6, "net_bonds_missing_per_nm2": 0.0, "bonds_cut_in_separation_per_nm2": 32.0, "shortest_distances_A": {"bicrystal": {"O–O": 2.6, "O–Sn": 2.01, "Sn–Sn": 3.08}, "bulk": {"O–O": 2.61, "O–Sn": 2.06, "Sn–Sn": 3.2}}, "roomiest_hole's_radius_A": {"bicrystal": 2.05, "bulk": 1.9}}, "r²SCAN_sites": {"about": "The 12 most disturbed of the boundary's unlike sites, and then the bulk's.", "columns": ["element", "height_over_the_boundary_A", "in_each_repeat", "bonds", "shortest_bond_A", "mean_bond_A", "voronoi_volume_A3", "bader_charge_e"], "rows": [["Sn", 0.0, 1, 6, 2.01, 2.09, 9.4, 2.58], ["O", 0.93, 2, 3, 2.01, 2.09, 14.0, -1.28], ["Sn", 1.25, 2, 6, 2.01, 2.06, 9.0, 2.59], ["O", 0.92, 2, 3, 2.04, 2.1, 13.6, -1.31], ["O", 1.27, 2, 3, 2.03, 2.05, 13.2, -1.3], ["O", 1.45, 2, 3, 2.01, 2.05, 13.1, -1.3], ["Sn", 2.24, 2, 6, 2.03, 2.08, 9.2, 2.62], ["O", 3.38, 2, 3, 2.07, 2.08, 14.1, -1.31], ["O", 3.54, 2, 3, 2.05, 2.07, 13.3, -1.31], ["O", 3.28, 2, 3, 2.04, 2.05, 13.5, -1.32], ["Sn", 3.5, 2, 6, 2.05, 2.06, 8.9, 2.63], ["O", 3.7, 2, 3, 2.06, 2.08, 13.9, -1.31], ["Sn", "bulk", null, 6, 2.06, 2.06, 9.0, 2.63], ["O", "bulk", null, 3, 2.06, 2.06, 13.6, -1.31]]}, "band_edges_eV": {"about": "The bicrystal's levels are of its sampled k-points alone, which can miss their extremes by tenths of an eV, and a level within about 0.05 eV of an edge can't be told from it. The grains' edges are the perfect crystal's, aligned by the potentials at the atoms in their middles, and where the grains differ, the edge nearer to midgap is taken, and their offset alone narrows the cell's gap. A level beyond its edge, or a gap wider than the crystal's, comes from that sampling or the thin grains, and means only that no level was found in the gap there.", "r²SCAN": {"gap": 1.7, "the_perfect_crystal's_gap": 1.78, "highest_filled_level_over_the_valence_edge": -0.02, "lowest_empty_level_over_the_conduction_edge": -0.09}, "HSE06": {"gap": 2.85, "the_perfect_crystal's_gap": 2.93, "highest_filled_level_over_the_valence_edge": -0.02, "lowest_empty_level_over_the_conduction_edge": -0.1}, "PBEsol": {"gap": 0.87, "the_perfect_crystal's_gap": 0.92, "highest_filled_level_over_the_valence_edge": -0.02, "lowest_empty_level_over_the_conduction_edge": -0.07}}, "r²SCAN_other_forms": [{"repeat_in_coincidence_cells": 1, "boundary_energy_J_m2": 1.214, "excess_volume_A3_per_A2": 0.11}], "r²SCAN_structure": {"about": "The relaxed bicrystal, in Cartesian Å. One boundary lies at z = 16.23, and the other at about 0.", "cell": [[3.366, -4.644, 0.0], [3.366, 4.644, 0.0], [2.549, 0.0, 32.457]], "atoms": ["Sn 4.41 -1.11 0.00", "O 5.42 1.89 0.92", "O 2.99 3.94 0.93", "Sn 3.41 1.99 1.25", "O 4.74 -2.72 1.27", "O 3.50 -0.06 1.45", "Sn 3.31 -3.79 2.24", "O 3.44 1.80 3.28", "O 1.30 -0.25 3.38", "Sn 3.37 -0.25 3.50", "O 5.43 -0.21 3.54", "O 3.31 -2.30 3.70", "Sn 3.39 3.32 4.64", "O 3.33 -0.40 5.54", "O 5.42 -2.43 5.78", "Sn 3.36 -2.45 5.78", "O 4.67 2.20 5.82", "O 6.77 0.15 6.06", "Sn 3.35 1.11 6.96", "O 3.38 -2.60 7.85", "O 4.67 0.00 8.09", "Sn 6.73 0.00 8.11", "O 2.06 0.00 8.13", "O 3.35 2.60 8.38", "Sn 3.38 -1.11 9.27", "O 6.69 -0.15 10.17", "O 5.43 2.44 10.41", "Sn 3.37 2.45 10.45", "O 4.67 -2.21 10.45", "O 3.41 0.40 10.68", "Sn 3.34 -3.32 11.59", "O 3.42 2.30 12.53", "O 1.30 0.21 12.69", "Sn 3.36 0.25 12.73", "O 5.43 0.25 12.85", "O 3.29 -1.80 12.95", "Sn 6.79 -0.86 13.99", "O 3.23 0.06 14.77", "O 5.36 -1.93 14.96", "Sn 3.32 -1.99 14.98", "O 7.11 0.71 15.29", "O 4.68 2.75 15.31", "Sn 2.32 1.11 16.23", "O 3.33 -1.89 17.15", "O 4.27 0.71 17.16", "Sn 4.68 2.65 17.48", "O 6.01 -1.93 17.50", "O 4.78 -4.58 17.68", "Sn 4.58 -0.86 18.47", "O 4.72 2.85 19.50", "O 5.94 0.25 19.61", "Sn 8.01 0.25 19.73", "O 3.34 0.21 19.77", "O 4.59 -2.34 19.93", "Sn 4.67 1.32 20.87", "O 7.96 0.40 21.77", "O 6.70 -2.21 22.01", "Sn 4.64 -2.19 22.01", "O 5.95 2.44 22.05", "O 4.68 -0.15 22.28", "Sn 4.62 3.54 23.19", "O 4.65 -2.05 24.08", "O 2.58 0.00 24.32", "Sn 4.64 0.00 24.34", "O 6.70 0.00 24.36", "O 4.63 2.05 24.61", "Sn 4.66 -3.54 25.50", "O 4.60 0.15 26.40", "O 6.70 2.20 26.64", "Sn 4.64 2.19 26.67", "O 5.95 -2.43 26.68", "O 8.05 -0.40 26.91", "Sn 4.61 -1.32 27.82", "O 4.69 2.34 28.75", "O 5.94 -0.21 28.92", "Sn 8.00 -0.25 28.96", "O 3.34 -0.25 29.07", "O 4.56 -2.85 29.18", "Sn 4.70 0.86 30.22", "O 7.87 -0.06 31.00", "O 6.64 -2.72 31.18", "Sn 4.60 -2.65 31.21", "O 5.01 -0.71 31.52", "O 5.95 1.89 31.54"]}, "run_times": ["search for the boundary's low forms, on the learned potential NEP89 (in LAMMPS) and the learned potential PET-MAD, 2 runs: 926 to 986 s each on 16 vCPUs (AMD EPYC).", "r²SCAN relaxation of the bulk, in our DFT code (6 atoms): 7 s on 16 vCPUs (AMD EPYC).", "r²SCAN relaxation of one form of the boundary, with single points of it and of the perfect crystal, in our DFT code, 2 runs (78 to 84 atoms): 53 to 58 s each on 16 vCPUs (AMD EPYC).", "r²SCAN single points of the bicrystal and the perfect crystal, in our DFT code, 2 runs (78 to 84 atoms): 17 to 22 s each on one H100.", "search for the weakest cut, on the learned potential PET-MAD, 2 runs (84 to 168 atoms): 85 to 256 s each on 16 vCPUs (AMD EPYC, Intel Xeon).", "r²SCAN relaxation and single point of the cleaved cell, in our DFT code, 4 runs (42 to 84 atoms): 11 to 32 s each on one H100.", "search for the weakest cut, by annealing on broken bonds and then on the learned potential PET-MAD, 2 runs (84 to 168 atoms): 231 to 649 s each on 16 vCPUs (Intel Xeon).", "HSE06 relaxation of the bulk, in our DFT code (6 atoms): 44 s on 16 vCPUs (AMD EPYC).", "HSE06 single points of the bicrystal and the perfect crystal, in our DFT code (84 atoms): 38 s on one H100.", "HSE06 single point of the cleaved cell, in our DFT code (84 atoms): 41 s on one H100.", "PBEsol relaxation of the bulk, in our DFT code (6 atoms): 8 s on 16 vCPUs (AMD EPYC).", "PBEsol single points of the bicrystal and the perfect crystal, in our DFT code (84 atoms): 12 s on one H100.", "PBEsol single point of the cleaved cell, in our DFT code (84 atoms): 15 s on one H100.", "search for the perfect crystal's weakest flat cut, on the learned potential PET-MAD (42 atoms): 36 s on 8 vCPUs (Intel Xeon)."]}